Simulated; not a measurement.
{"property": "capture of carriers at a defect's level", "host": "β-Ga₂O₃", "formula": "Ga2O3", "space_group": "C2/m", "defect": "Ti on a site of Ga next to a vacancy of O", "symbol": "Ti_Ga–v_O", "level": "(+2/+1)", "lies_on": "site 2 of Ga's 2 kinds (6 O at a mean 2.00 Å in the crystal) and site 3 of O's 3 kinds (3 Ga at a mean 1.87 Å in the crystal)", "method": "Every value is calculated by DFT, and not measured, in our plane-wave PAW DFT code. Each is under its method's name: the screened hybrid HSE06; DD-r²SCAN, which is r²SCAN with a share of 1/ε∞ = 0.265 of unscreened exact exchange; the middle-range hybrid HISS; or plain r²SCAN, whose gap is too narrow. The cell has 170 sites, on r²SCAN's lattice, with one mean-value k-point and smooth cutoffs centred on 510 eV (HSE06 and HISS) and 540 eV (DD-r²SCAN and r²SCAN). Each charge's start came from a search of many sites, shapes and spins in r²SCAN and HSE06, on an earlier build. HSE06 relaxed those starts. To find two states that a downhill path joins, one charge's structure is then given the other charge and relaxed. Each method relaxed both states at those spins, and followed each along the line through the minima, with closed shells kept unpolarised. Lower electronic states were searched for at both minima's structures, and not at the other points. The points take a looser SCF tolerance than the default, which moved a test's energy by under 0.2 meV. Where the carrier leaves its orbital on the defect, the difference of the two curves is extended as a straight line. Levels have Kumagai and Oba's correction (Phys. Rev. B 89, 195205), and count from that method's own band edges. The ions beyond the cell are added, as a second vibration that a point charge displaces, to the relaxation energies, Huang–Rhys factors, light, barriers and cross-sections. Cross-sections follow Alkauskas, Yan and Van de Walle (Phys. Rev. B 90, 075202), on each method's anharmonic curves. All take HSE06's electron–phonon coupling with the bands within 26 meV of the edge, uncorrected for the cell's charge, and a point charge's Sommerfeld factor at HSE06's harmonic mean mass. That analysis is by our own code. There is no spin–orbit coupling, dispersion term, vibrational entropy or narrowing of the gap by vibrations.", "lab_check": {"result": "This kind missed most of the marks that were set before it was compared with measurements. Only its levels passed. The figures are HSE06's, mostly for Si, Ge and GaN, and no gate oxide or silicon nitride was checked.", "levels": "Passed in HSE06 and DD-r²SCAN, and missed in the other two. 55 of 57 were found, and missed by 0.13 eV on average (10% of the gap), and by up to 0.67. DD-r²SCAN's missed by 0.13, HISS's by 0.18 and r²SCAN's by 0.28. Differences within a host missed by 0.14 eV, which is 90% of their mean size, though those over 0.2 eV had the right sign in 93% of pairs. The only three in oxides (Ga₂O₃ and ZnO) were all about 0.4 eV too shallow (34 to 71% of their depth). HSE06's gaps of GaN and AlN are 8% too narrow, and the other hybrids' 5 to 16% too wide. Oxides' gaps may be further off.", "relaxation_energies": "Missed. 20 were too large by 0.17 eV on average (53% of the measured mean), as an offset and not a factor, and the other hybrids' were larger still. In GaN about 0.07 eV of that comes from how the measured ones are defined. Changes within a host were good to 28%, and those over 0.1 eV had the right sign in 96% of pairs. Ten phonon energies were 37% too low, largely as they leave out the ions beyond the cell.", "light": "Missed. All 16 energies were too low, by 0.45 eV on average (17%; DD-r²SCAN's missed by 12% and HISS's by 11%) and by up to 1.3 in ZnO, though changes over 0.2 eV within a host all had the right sign. Ten widths in GaN were within 11% on average, but their order was unreliable.", "cross_sections": "Missed badly. 30 of 44 got a value. The 16 that release under three times their relaxation energy were off by a median factor of 10, and by up to 10⁵. The other 14 were off by a median factor of about 6,000, and by up to 10¹⁰ or more, nearly all too low, as were all 7 at attractive centres.", "barriers": "Missed. The cross-sections' own had a value for only 11, which missed by 0.02 eV on average, or as much as their size. Of the 16 classical barriers on the curves, 8 were under 0.1 eV, and the rest were 0.12 to 2.3 eV. So a high barrier or a small cross-section here doesn't show that the real capture is slow."}, "known_error": "A random sample, of 69 levels of 25 defects, was repeated in HSE06 in a cell about twice as large, at one k-point. In gaps over 2 eV the levels moved by 0.3% of the gap on average, the relaxation energies by 1.5% of their mean and the barriers by 5% of theirs. In narrower gaps those were 1.3%, 7% and 27%, the last mostly in a few cases. Cross-sections typically moved under twofold, but at worst by over 10⁵ (in Ge). By the later, fuller set of those repeats, about one in nine distances between the minima, and one in seven Huang–Rhys factors, moved by 10% or more. Searching 26 crossings in all coordinates changed their barriers by about 20% of their mean, and lowered 5 by over 0.1 eV. In a small cell, VASP's HSE06 repeated 172 sums of the two relaxation energies to 0.3% of their mean in the wider gaps, and to 0.5% in the narrower. In one more it ended in another electronic state, and was 55% higher. A barrier that rests on an extended curve is rough. Searching 61 defects again, with three times the random moves, found a lower state at 7 of their 183 stable charges (4%).", "definitions": "Q is the mass-weighted distance along the straight line from the higher charge's minimum (x = 0) to the lower's (x = 1). A charge's relaxation energy is its energy at the other's structure above its own minimum. Its phonon energy is from the cell's curvature along Q about that minimum, and its Huang–Rhys factor counts the phonons in its relaxation. A barrier on the curves is the least classical energy at which the two states meet, with the carrier at its band's edge. Tunnelling or a crossing off the line can make a real activation energy far lower, and a repulsive centre's field adds to it. Marcus's is (released − λ)²/4λ, for the mean relaxation energy λ, where the two are within twofold. A capture is inverted if it releases more than the final charge's relaxation energy. Light's energies are vertical ones, between the level and that band's edge. They're given where they lie in the gap and both charges keep the carrier on the defect, and don't show that it glows. A width is at half height, for a Gaussian. It takes one vibration along the line for all those in the cell, and so is narrower than they would give wherever soft and stiff ones both take part. A cross-section is for direct capture by many phonons alone, into one final structure, and is the coefficient over √(3kT/m), with the density-of-states mass. It leaves out capture through excited or hydrogen-like states, other vibrations, Auger capture and light, so a real one can be far larger. The carrier is taken to be in its band, though many oxides trap holes by themselves. A host's atom between the sites, with an empty site beside it, has sometimes just swung aside by about 1 Å, with its bonds whole. A small v is a vacancy.", "notes_with_values_in_HSE06_unless_they_name_another_method": ["In this host HSE06 traps a hole with no defect, about 0.24 eV from its band's edge. So a defect binds one only by as much as its level is deeper than that.", "Some of these results are doubtful; see the notes after them."], "band_gap_eV": {"HSE06": 4.21, "DD-r²SCAN": 5.54, "HISS": 5.39, "r²SCAN": 3.02}, "level_above_valence_band_eV": {"HSE06": 1.65, "DD-r²SCAN": 2.44, "HISS": 2.34, "r²SCAN": 0.79}, "distance_between_the_minima_u½Å": {"HSE06": 3.56, "DD-r²SCAN": 3.65, "HISS": 3.7, "r²SCAN": 3.45}, "longest_move_of_an_atom_Å": {"HSE06": 0.26, "DD-r²SCAN": 0.27, "HISS": 0.27, "r²SCAN": 0.25}, "part_of_each_relaxation_energy_from_ions_beyond_the_cell_eV": 0.3, "states": [{"charge": 2, "net_spin_μB": 1, "structure_in_HSE06": "One Ti lies on a 6-fold site of Ga, with 5 O at 1.80 to 2.04 Å. A 3-fold site of O is empty, 2.21 Å from the Ti.", "relaxation_energy_eV": {"HSE06": 1.26, "DD-r²SCAN": 1.38, "HISS": 1.44, "r²SCAN": 1.09}, "phonon_energy_meV": {"HSE06": 24, "DD-r²SCAN": 25, "HISS": 25, "r²SCAN": 23}, "Huang_Rhys_factor": {"HSE06": 44.0, "DD-r²SCAN": 47.0, "HISS": 49.0, "r²SCAN": 38.0}}, {"charge": 1, "net_spin_μB": 0, "structure_in_HSE06": "One Ti lies on a 6-fold site of Ga, with 5 O at 1.84 to 2.06 Å. A 3-fold site of O is empty, 2.14 Å from the Ti. Of the host's other atoms, these have drawn together: Ga–Ga from 3.04 to 2.55 Å.", "relaxation_energy_eV": {"HSE06": 1.4, "DD-r²SCAN": 1.5, "HISS": 1.56, "r²SCAN": 1.28}, "phonon_energy_meV": {"HSE06": 30, "DD-r²SCAN": 30, "HISS": 31, "r²SCAN": 29}, "Huang_Rhys_factor": {"HSE06": 41.0, "DD-r²SCAN": 43.0, "HISS": 45.0, "r²SCAN": 37.0}}], "electron_capture": {"reaction": "Ti_Ga–v_O(+2) + e⁻ → Ti_Ga–v_O(+1)", "centre": "attractive", "energy_released_eV": {"HSE06": 2.56, "DD-r²SCAN": 3.1, "HISS": 3.05, "r²SCAN": 2.23}, "barrier_rests_on_an_extended_curve_in": "HSE06", "Marcus's_barrier_eV": {"HSE06": 0.28, "DD-r²SCAN": 0.48, "HISS": 0.4, "r²SCAN": 0.23}, "emitted_light_eV": {"HSE06": 1.16, "DD-r²SCAN": 1.6, "HISS": 1.49, "r²SCAN": 0.94}, "its_width_at_0_K_eV": {"HSE06": 0.53, "DD-r²SCAN": 0.54, "HISS": 0.55, "r²SCAN": 0.51}, "absorbed_light_that_frees_the_carrier_eV": {"HSE06": 3.82, "DD-r²SCAN": 4.48, "HISS": 4.49}, "doubts_on_the_cross_section": "An attractive centre often captures much faster through its hydrogen-like states.", "direct_multiphonon_cross_section_at_300_K_cm²": {"HSE06": 1.8e-15, "DD-r²SCAN": 7.5e-18, "HISS": 5.9e-17, "r²SCAN": 1.1e-14}, "its_range_among_the_hybrids_in_decades": 2.4, "in_HSE06": {"coupling_eV_per_u½Å": 0.085, "coupling_taken_at": "Ti_Ga–v_O(+1)", "Sommerfeld_factor_at_300_K": 15.0, "coefficient_at_300_K_cm³_per_s": 4.1e-08, "cross_section_cm²": {"150 K": 4.7e-16, "450 K": 5.7e-15}, "its_activation_energy_near_300_K_eV": 0.07}}, "hole_capture": {"reaction": "Ti_Ga–v_O(+1) + h⁺ → Ti_Ga–v_O(+2)", "centre": "repulsive", "energy_released_eV": {"HSE06": 1.65, "DD-r²SCAN": 2.44, "HISS": 2.34, "r²SCAN": 0.79}, "barrier_on_the_curves_eV": {"HSE06": 0.04, "r²SCAN": 0.03}, "Marcus's_barrier_eV": {"HSE06": 0.02, "DD-r²SCAN": 0.18, "HISS": 0.12, "r²SCAN": 0.03}, "emitted_light_eV": {"HSE06": 0.38, "DD-r²SCAN": 1.06, "HISS": 0.9}, "its_width_at_0_K_eV": {"DD-r²SCAN": 0.53, "HISS": 0.54}, "absorbed_light_that_frees_the_carrier_eV": {"HSE06": 3.05, "DD-r²SCAN": 3.94, "HISS": 3.9, "r²SCAN": 2.08}, "doubts_on_the_cross_section": "A point charge overstates the repulsion of so heavy or weakly screened a carrier.", "direct_multiphonon_cross_section_at_300_K_cm²": {"HSE06": 1.8e-20, "DD-r²SCAN": 7e-23, "HISS": 5.2e-22, "r²SCAN": 1.9e-20}, "its_range_among_the_hybrids_in_decades": 2.4, "in_HSE06": {"coupling_eV_per_u½Å": 0.0078, "coupling_taken_at": "Ti_Ga–v_O(+2)", "Sommerfeld_factor_at_300_K": 1.4e-05, "coefficient_at_300_K_cm³_per_s": 1.1e-13, "cross_section_cm²": {"150 K": 5e-22, "450 K": 1e-19}, "its_activation_energy_near_300_K_eV": 0.12}}, "agreement_between_methods": {"the_level_lies": {"in the gap's lower half": "HSE06, DD-r²SCAN, HISS and r²SCAN"}, "the_lower_barrier_on_the_curves_is": {"the hole's": "HSE06, DD-r²SCAN, HISS and r²SCAN"}, "the_electron's_capture_is": {"inverted": "HSE06, DD-r²SCAN, HISS and r²SCAN"}, "the_hole's_capture_is": {"inverted": "HSE06, DD-r²SCAN and HISS", "not inverted": "r²SCAN"}, "range_of_λ_among_the_hybrids_as_percent_of_its_mean": 12}, "atoms_in_HSE06": {"orbital_that_takes_the_carrier": "By Löwdin's projections at x = 0.5 and one k-point, which can make like atoms differ, it has 26% on Ga1 (mostly p), 26% on Ga2 (mostly p), 6% on Ti1 (mostly d), 6% on O6 (mostly p) and 6% on O7 (mostly p), and 4% on the half of the atoms that is furthest from the defect.", "bonds_and_near_distances_that_change_most_Å_from_+2_to_+1": ["Ga2–Ga1 2.966 → 2.553", "Ga2–Ti1 3.640 → 3.338", "Ga1–Ti1 3.638 → 3.339", "Ga1–O9 1.834 → 1.916", "Ga2–O8 1.833 → 1.914", "Ga2–O7 1.806 → 1.871", "Ga1–O6 1.806 → 1.870", "Ga1–O10 1.846 → 1.897"], "shortest_distances_between_a_vacancy's_neighbours_Å": ["Ga–Ga 2.97 → 2.55 (3.04 in the perfect crystal)", "Ga–Ti 3.64 → 3.34 (3.33 in the perfect crystal)", "Ga–Ti 3.64 → 3.34 (3.33 in the perfect crystal)"], "columns": "atom | place at x = 0, in Å from the defect's middle | move to x = 1, in Å | moments at x = 0 and 1, in μB | Bader charges likewise", "nearest_atoms": ["Ti1 | 1.09 0.00 0.18 | -0.08 0.00 -0.03 | 0.07 0.00 | 2.37 2.36", "O1 | 2.81 0.00 0.72 | -0.05 0.00 0.02 | 0.01 0.00 | -1.25 -1.28", "Ga1 | -2.16 1.48 -0.48 | 0.15 -0.20 0.04 | 0.26 0.00 | 1.61 1.36", "O2 | 1.03 1.43 -1.00 | 0.03 0.00 -0.02 | 0.01 0.00 | -1.28 -1.28", "O3 | 1.04 -1.43 -1.00 | 0.03 0.00 -0.01 | 0.01 0.00 | -1.29 -1.28", "Ga2 | -2.16 -1.48 -0.49 | 0.15 0.21 0.04 | 0.26 0.00 | 1.62 1.36", "O4 | 0.67 -1.45 1.54 | -0.01 -0.01 0.01 | 0.01 0.00 | -1.35 -1.35", "O5 | 0.66 1.45 1.55 | -0.01 0.01 0.01 | 0.01 0.00 | -1.35 -1.35", "O6 | -2.53 1.50 -2.25 | 0.01 0.01 0.02 | 0.06 0.00 | -1.31 -1.34", "O7 | -2.53 -1.50 -2.26 | 0.01 0.00 0.03 | 0.06 0.00 | -1.31 -1.34", "O8 | -3.43 -1.50 0.84 | 0.01 -0.01 -0.01 | 0.05 0.00 | -1.32 -1.34", "O9 | -3.44 1.50 0.84 | 0.01 0.01 -0.01 | 0.05 0.00 | -1.32 -1.34", "O10 | -1.11 2.97 -0.17 | 0.01 -0.05 0.00 | 0.01 0.00 | -1.32 -1.33"]}, "curves_in_HSE06": {"columns": "x | Q in u½Å | the cell's energy in eV above its own minimum, of Ti_Ga–v_O(+2) | of Ti_Ga–v_O(+1). Brackets mark a point that the curve leaves out, as one charge's electrons are changing their state there or before it, and a dash one that wasn't obtained.", "points": ["-2.07 | -7.36 | 2.202 | –", "-1.37 | -4.86 | 1.333 | (3.930)", "-0.85 | -3.03 | 0.574 | (2.979)", "-0.39 | -1.39 | 0.129 | 1.949", "0.00 | 0.00 | 0.000 | 1.108", "0.25 | 0.89 | 0.057 | 0.657", "0.50 | 1.78 | 0.233 | 0.307", "0.75 | 2.67 | 0.535 | 0.080", "1.00 | 3.56 | 0.967 | 0.000", "1.33 | 4.75 | 1.746 | 0.161", "1.64 | 5.82 | (2.583) | 0.624", "1.93 | 6.87 | – | 1.429", "2.22 | 7.89 | – | 2.640"]}, "host_crystal": {"primitive_cell_Å": ["0.0000 3.0398 0.0000", "-1.3888 0.0000 5.6410", "6.1283 -1.5199 0.0022"], "supercell_matrix": [[-2, -2, -1], [-4, 1, 0], [1, -1, -2]], "nearest_image_Å": 12.6, "means_over_directions_in_r²SCAN": {"optical_permittivity": 3.78, "static_permittivity": 11.0, "mean_longitudinal_optical_phonon_meV": 80}, "masses_of_one_band_and_valley_in_HSE06": {"electron": {"density_of_states": 0.27, "harmonic_mean": 0.27}, "hole": {"density_of_states": 3.7, "harmonic_mean": 3.6}}}, "notes_on_the_results": {"notes_with_values_in_HSE06_unless_they_name_another_method": ["This Ti_Ga–v_O(+2) lies 0.67 eV above the lowest that was found at that charge, which lies on site 2 of Ga's 2 kinds (6 O at a mean 2.00 Å in the crystal) and site 2 of O's 3 kinds (4 Ga at a mean 2.01 Å in the crystal) and is no longer the defect as it's named. The level between the two charges' lowest states, which needs a change of site, is at 2.32 eV from the valence band's edge.", "Ti_Ga–v_O(+2) is never the lowest charge (a negative U), by at least 0.27 eV: +3 and +1 are equal at 2.59 eV from the valence band's edge, though their lowest states and its own aren't all on one kind of site.", "In the search for starts this pair at +2 and +1 lay above its separated parts at every Fermi level, so there it isn't bound, and would last only while they can't move."]}, "run_times": ["HSE06 relaxation and search for lower electronic states in our DFT code, 4 runs (169 atoms): 22 to 38 s each on one H100.", "HSE06 in our DFT code: both charges' relaxations, the points of both curves, and the searches for lower electronic states (169 atoms): 187 s on one H100.", "HSE06 relaxation of the perfect supercell, and band edges in the primitive cell, in our DFT code (170 atoms): 19 s on one H200.", "HSE06 electron–phonon couplings with the band edges in our DFT code (169 atoms): 168 s on one H100.", "DD-r²SCAN in our DFT code: both charges' relaxations, the points of both curves, and the searches for lower electronic states (169 atoms): 238 s on one H100.", "DD-r²SCAN relaxation of the perfect supercell, and band edges in the primitive cell, in our DFT code (170 atoms): 17 s on one H200.", "HISS in our DFT code: both charges' relaxations, the points of both curves, and the searches for lower electronic states (169 atoms): 240 s on one H100.", "HISS relaxation of the perfect supercell, and band edges in the primitive cell, in our DFT code (170 atoms): 51 s on one H200.", "r²SCAN in our DFT code: both charges' relaxations, the points of both curves, and the searches for lower electronic states (169 atoms): 978 s on 32 vCPUs (AMD EPYC 9755).", "r²SCAN relaxation of the perfect supercell, and band edges in the primitive cell, in our DFT code (170 atoms): 20 s on 32 vCPUs (AMD EPYC)."]}